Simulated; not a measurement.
{"formula": "Mn3O2(BO3)", "space_group": "Pbam", "property": "Bader charges", "method": {"name": "r²SCAN+U (U = 1.7 eV on Mn), with Bader's analysis of the density", "program": "our DFT code", "known_error": "In our tests on over 100 crystals, our DFT code's and VASP's mean charges of an element differed by 0.01 e in the median, and by about 0.3 e at most, in perchlorates, where our DFT code's match a calculation with all the electrons."}, "notes": ["Sites are numbered by element in the order of the structure's list, and are given only where an element's atoms differ by 0.05 e or more.", "A Bader charge is not an oxidation state: in a salt it's usually smaller, and in an alloy it also counts how the atoms share the space.", "Our own script averages the atoms' charges, and gives any maximum of the density on a bond between two like atoms of a non-metal or metalloid to those atoms.", "The remaining notes are on the crystal's structure and ground state.", "In our tests on oxides of divalent Mn or Ni, the gap in r²SCAN with a U was mostly too narrow, by up to 1.8 eV.", "r²SCAN+U can choose the wrong magnetic order, or give one to a crystal that really has none."], "caution": "The crystal's structure or ground state is in some doubt; see the notes after the results.", "structure": {"cell": {"a": 9.496, "b": 12.916, "c": 3.029}, "sites": [["Mn", "2a", 0, 0, 0], ["Mn", "2d", 0, 0.5, 0.5], ["Mn", "4g", 0.2446, 0.386, 0], ["Mn", "4h", 0.0037, 0.2263, 0.5], ["B", "4g", 0.2261, 0.6386, 0], ["O", "4g", 0.1275, 0.1392, 0], ["O", "4g", 0.153, 0.7314, 0], ["O", "4g", 0.1536, 0.5465, 0], ["O", "4h", 0.1192, 0.359, 0.5], ["O", "4h", 0.121, 0.9199, 0.5]], "relaxed_in": "r²SCAN+U (U = 1.7 eV on Mn)", "starting_structure": "a measured one from the Crystallography Open Database"}, "values": {"mean_charges_e": {"Mn": 1.64, "B": 2.41, "O": -1.46}, "charges_of_unlike_sites_e": {"Mn1": 1.59, "Mn2": 1.55, "Mn3": 1.78, "Mn4": 1.56, "O1": -1.57, "O2": -1.57, "O3": -1.57, "O4": -1.28, "O5": -1.33}, "mean_basin_volumes_Å3": {"Mn": 9.1, "B": 1.6, "O": 12.8}}, "ground_state": {"method": "r²SCAN+U", "program": "our DFT code", "energy_above_hull_meV_per_atom": 0, "magnetic_order": "antiferromagnetic"}, "notes_on_the_results": {"notes": ["The remaining notes are on the crystal's structure and ground state.", "Its volume ends 6% larger than in the measured structure from which it began, which is beyond the usual error.", "In its magnetic order, a distortion shifts atoms by up to 0.06 Å, which is averaged out in the structure that is given."]}, "run_times": {"this_property": ["Our DFT code, r²SCAN+U single point with Bader charges (72 atoms, 48 k-points, spin-polarised): 5.9 min on 16 vCPUs (AMD EPYC)."]}}